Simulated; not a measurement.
{"formula": "Ag2CdSiTeS3", "space_group": "Cm", "property": "surface energy and band edges", "of": {"face": "(1 1 0)", "terminations": ["half a plane of Cd, with Te at 0.79 Å beneath it as cut", "half a plane of Cd, with S at 0.90 Å beneath it as cut"]}, "method": {"name": "r²SCAN on a slab, with HSE06 for the band edges that are marked so", "program": "dft", "known_error": "In our tests on ten faces, ionisation energies were on average 0.4 eV off in HSE06 and 0.8 in r²SCAN, and up to 1.1 and 1.7 too low (MgO), and seven faces' affinities 0.3 and 0.4 eV off on average, and up to 0.9 and 1.2; the surface energy is untested."}, "notes": ["The cut leaves half of one plane on each side, and a face that ends in a whole plane can have very different values.", "The cut breaks 4.0 Cd–S (2.57 to 2.61 Å), 2.7 Ag–S (2.55 Å), 2.7 Ag–Te (2.82 Å) and 1.3 Cd–Te (2.80 Å) bonds per nm², for the two new faces together.", "The slab's two sides differ, so its energy and stress are their means, and any pair of numbers is in the order of the terminations.", "The slab is bare and stoichiometric. A learned potential (PET-OMat) chose its cut and starting positions, from which r²SCAN relaxed it, with its middle held. A reconstruction may have been missed.", "The values leave out spin–orbit coupling.", "The remaining notes are on the crystal's structure and ground state.", "r²SCAN puts Cu's and Ag's filled d levels too high, so such a compound's gap is typically 0.6 to 1.1 eV too narrow, and can close."], "caution": "Some of these results are doubtful; see the notes after them.", "values": {"mean_surface_energy_J_per_m2": 0.36, "ionisation_energy_eV": [4.93, 5.48], "electron_affinity_eV": [3.97, 4.52], "ionisation_energy_hse06_eV": [5.27, 5.86], "electron_affinity_hse06_eV": [3.77, 4.36], "mean_tensile_surface_stress_averaged_over_directions_N_per_m": 0.3, "outer_atoms_move_out_from_slab_middle_A": [{"Cd": -0.69}, {"Cd": -1.59}]}, "structure": {"cell": {"a": 8.236, "b": 7.94, "c": 7.135, "beta": 123.92}, "sites": [["Ag", "4b", 0, 0.2085, 0], ["Cd", "2a", 0.4714, 0, 0.4702], ["Si", "2a", 0.9532, 0, 0.4617], ["Te", "2a", 0.3198, 0, 0.7367], ["S", "2a", 0.8454, 0, 0.6725], ["S", "4b", 0.3625, 0.2832, 0.2453]], "relaxed_in": "r²SCAN", "starting_structure": "a calculated one from the Open Quantum Materials Database", "slab": {"atoms": 64, "thickness_A": 20.7, "surface_cell": {"a": 7.13, "b": 10.79, "gamma": 76.3}}}, "ground_state": {"method": "r²SCAN", "program": "dft", "energy_above_hull_meV_per_atom": 72, "magnetic_order": "none"}, "notes_on_the_results": {"notes": ["Relaxing moves Cd atoms by up to 1.8 Å, so the values are of a face that has rearranged, and may no longer end as it was cut.", "Another cut of this face gives 0.42 J/m², as the mean of its two sides."]}, "run_times": {"this_property": ["The learned potential PET-OMat, first guess at the structure, which DFT may not use (8 atoms): 8 s on 4 vCPUs (AMD EPYC).", "The learned potential PET-OMat, screening and relaxations of candidate slabs, 4 runs (at most 128 atoms): from 52 s (1 face) to 3.1 min (13 faces) on 16 vCPUs, summing to 7.0 min.", "r²SCAN single point, 25 runs: from 14 s (48 atoms, 6 k-points, cell with vacuum) to 8.9 min (96 atoms, 30 k-points, cell with vacuum) on 16 vCPUs, summing to 39 min.", "r²SCAN single point, 3 runs: from 13 s (8 atoms, 150 k-points) to 52 s (16 atoms, 84 k-points) on 4 vCPUs (Intel Xeon 6975P-C), summing to 83 s.", "r²SCAN relaxation in a fixed cell, 7 runs (12 k-points, cell with vacuum): from 52 s (32 atoms, 7 steps) to 4.4 min (64 atoms, 13 steps) on 16 vCPUs (AMD EPYC), summing to 14 min.", "r²SCAN single point with band energies, 3 runs (cell with vacuum): from 91 s (48 atoms, 15 k-points, bands at 22 k-points) to 2.7 min (64 atoms, 12 k-points, bands at 17 k-points) on 16 vCPUs, summing to 6.5 min.", "r²SCAN single point with band energies, 2 runs (8 atoms, bands at 1 k-point): 12 s (75 k-points) and 15 s (100 k-points) on 4 vCPUs (AMD EPYC).", "HSE06 single point with band energies (8 atoms, 75 k-points, bands at 2 k-points): 24 s on 16 vCPUs (AMD EPYC).", "HSE06 single point, 3 runs (6 k-points, cell with vacuum): from 75 s (32 atoms) to 2.9 min (48 atoms) on 16 vCPUs (AMD EPYC), summing to 6.3 min.", "Together these used 19 vCPU-hours.", "These runs were for 6 cuts of its faces together."]}}